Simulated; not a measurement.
{"series": "Guests put into the same voids of amorphous Ni₅₅W₄₅, in which only the guest changes", "guest": "Mo", "host": "amorphous Ni₅₅W₄₅", "what": "One extra Mo atom, put in turn into each cell's roomiest void and the roomiest that lies 4.5 Å or more from that, and the lowest way that was found out of the place in which it comes to rest. That can be the site of a host atom, which it has pushed away. These are single hops, often uphill or with neighbours moving too, and not a path across the film.", "method": "Plane-wave PAW DFT in our DFT code, in neutral cells at the host's own lattice, with a Gaussian smearing of 0.1 eV and no vibrational terms. r²SCAN relaxed the atoms to about 0.025 eV/Å, and ran climbing-image elastic bands to 0.06, at the one k-point (¼, ¼, ¼) and without the program's default test that a top has only one unstable direction. Its energies are single points with a search for lower electronic states, on a shifted 2×2×2 mesh, with a smooth cutoff centred on 510 eV, and are extrapolated to no smearing. PBEsol and RPBE have the same structures, scaled to the host's volume in that functional, with no relaxation or search of their own, so a very low barrier can come out negative. They start from r²SCAN's state, or for a foreign guest from V to Ni afresh, with a moment on it.", "search": "The learned potential PET-MAD-S 1.6 let the guest fall, up to six times, to any lower state that it found within 2 Å or behind a barrier under 0.3 eV. It then pulled it in up to 16 directions until it rested in a well 2 Å or more away, and relaxed up to six of those paths. r²SCAN ran up to four of the lowest. From r²SCAN's start, another learned potential then made bands to up to 32 points around the guest, and r²SCAN ran up to three of the lowest. Where r²SCAN met a lower start, both searches proposed again from there, for up to six rounds in all. r²SCAN's lowest band from the last start that moves the guest 1.8 Å or more is given, with any that ends in a well preferred.", "definitions": "The solution energy is the cell's with the guest, less the host's and that of an atom of the guest's element. Where the host relaxed to a lower state once the guest was taken out, that state is the reference (host_settled_by_eV). The barrier is the path's top over its start, and the top over the element is the sum of those two. Any settling of the glass along the path counts in its top and end. An element's reference is its crystal, relaxed in each functional: body-centred cubic Mo. A rate is (kT/h) exp(−barrier/kT), with that prefactor assumed, for a guest that is already at the start. It ignores the hop back, and so is no rate of diffusion. Neighbours lie within 0.45 Å of the sum of the two covalent radii. Charges and volumes are Bader's, and are null where the program warned of unstable basins at or beside the guest, and for Be, whose charges proved erratic. Moments are Hirshfeld's, and in a host that is otherwise no magnet a small one on the cell alone may be an artefact. atoms_near lists those within 3.6 Å of the guest, by their x, y and z from it in Å. band is at the one k-point, and gives each image's distance of the guest from its start in Å, and its energy in eV. Of the other bands, an unfinished one was usually stopped as too high, so its top is no saddle, and one to no well ends under 0.05 eV below its top. band's_warnings are the program's own codes. estimated_change_at_a_relaxed_volume_eV comes from the pressures and the bulk modulus, and isn't included in any value.", "lab_check": "This missed its check. In 16 scored cases in glasses of metals alone, the main method's mean barrier was on average 48% from the measured activation energy of diffusion (Hahn et al., 1987; Dörner and Mehrer, 1991; Sharma et al., 1994; Faupel et al., 2003; Rigoni et al., 2024), and too low in all, where our mark was 20%. So these single hops' barriers and rates shouldn't be taken for those of long-range diffusion. Changes between guests in one glass were off by a mean of 0.18 eV, or 65% of their measured size, and 8 of the 8 over 0.3 eV had the right sign. Ag's mean barrier in CuZr was 32% over a doubtful measurement that we had set aside beforehand. No solution energy was checked.", "known_errors": "Sites differ, so in nitrides and carbides a case's mean solution energy has a standard error of about 0.24 eV (34% of its typical size), and its mean barrier one of 0.23 eV (18%). In other hosts those are 0.16 eV (26%) and 0.18 eV (16%). A missed path leaves a barrier too high, and a missed site leaves a solution energy too high and usually its barrier too low. A settling of the glass that no run exposed counts as binding, and leaves a solution energy too low. The later rounds of the search lowered the first round's top by over 0.1 eV in 161 of 791 voids. In 5% of hops the motion across the top is chiefly the host's, so the barrier of the guest's own step may differ. In 15 cases, a search twice as hard from another seed moved 90 solution energies by a mean of 0.24 eV (31% of their mean size): 22 down and 14 up by over 0.1 eV, and at worst by 2.0. It moved 88 barriers by a mean of 0.29 eV (22% of their mean size): 22 down and 24 up by over 0.1 eV, and at worst by 2.5. It moved those 15 cases' mean barriers by a mean of 0.16 eV (12% of their mean size). Going from the one k-point to the mesh moved 1309 barriers of voids and vacancies by a mean of 0.05 eV (5% of their mean size), and a 3×3×3 mesh then moved 16 voids' barriers by a mean of 0.02 eV (1% of their mean size). VASP's r²SCAN, on the same structures, differed from 23 barriers by a mean of 0.005 eV (0.5% of their mean size). The test of a top's order left 13 voids' barriers unchanged, 12 of them in metallic glasses. Three more, in trial cells of nitrides, gave no comparison, as the repeat found a lower start. No larger cell was tried.", "the_host": {"cells": "3 periodic cells with no surface, chosen from four or five for a low energy and no strong Bragg peak, though so small a cell can be partly ordered or demixed. Learned potentials quenched them from the melt (NEP89, under 1 GPa, at about 2 and 30 K/ps; PET-MAD-S 1.6 at about 60 K/ps). The learned PET-MAD-S 1.6 annealed each briefly and kept whichever of 520 or more local disturbances, swaps of unlike atoms among them, lowered it, and r²SCAN relaxed it to about zero stress. Such a glass can still settle further, and a deposited film can be more porous, less pure or crystalline.", "atoms_in_a_cell": {"Ni": 55, "W": 45}, "in_r²SCAN_without_spin": {"density_g_cm3": 14.75, "one_cell's_rough_bulk_modulus_GPa": 280, "states_at_the_Fermi_level_per_eV_and_atom": 0.85, "mean_Bader_charges_e": {"Ni": -0.38, "W": 0.46}}}, "over_the_voids": {"solution_energy_eV": {"count": 6, "r²SCAN's_range": [-0.64, 2.63], "r²SCAN's_standard_error": 0.52, "methods'_agreement_beyond_0.05_eV": {"on_each_member's_sign": {"agree": 6, "disagree": 0}, "on_each_pair's_order": {"agree": 14, "disagree": 0, "too_close_to_tell": 1}}}, "barrier_eV": {"count": 6, "r²SCAN's_range": [1.18, 3.58], "r²SCAN's_standard_error": 0.39, "methods'_agreement_beyond_0.05_eV": {"on_each_member's_sign": {"agree": 6, "disagree": 0}, "on_each_pair's_order": {"agree": 15, "disagree": 0}}}, "top_over_the_element_eV": {"count": 6, "r²SCAN's_range": [1.95, 4.06], "r²SCAN's_standard_error": 0.29, "methods'_agreement_beyond_0.05_eV": {"on_each_member's_sign": {"agree": 6, "disagree": 0}, "on_each_pair's_order": {"agree": 14, "disagree": 0, "too_close_to_tell": 1}}}}, "voids": [{"cell": 1, "took_the_site_of_a_host_atom": "Ni", "doubts": ["Some of these results are doubtful; see the notes after them."], "solution_energy_eV": {"r²SCAN": -0.64, "PBEsol": -0.73, "RPBE": -0.52}, "barrier_eV": {"r²SCAN": 3.14, "PBEsol": 3.12, "RPBE": 2.95}, "top_over_the_element_eV": {"r²SCAN": 2.5, "PBEsol": 2.39, "RPBE": 2.44}, "end_over_start_eV": {"r²SCAN": 1.09, "PBEsol": 1.09, "RPBE": 0.97}, "log10_of_the_hop's_rate_per_s": {"100 °C": {"r²SCAN": -29.5, "PBEsol": -29.2, "RPBE": -27.0, "spread": 2.5}, "400 °C": {"r²SCAN": -10.4, "PBEsol": -10.2, "RPBE": -9.0, "spread": 1.4}}, "in_r²SCAN": {"start's_distance_from_the_void_Å": 1.8, "at_the_start": {"neighbours": {"Ni": {"count": 7, "shortest_Å": 2.63, "mean_Å": 2.78}, "W": {"count": 8, "shortest_Å": 2.58, "mean_Å": 2.98}}, "charge_e": 0.41, "volume_Å³": 14.7, "moment_μB": 0.0, "atoms_near": "W 0.18 0.19 2.56; Ni 2.03 -0.52 -1.58; W 2.28 1.32 0.32; W -2.54 -0.61 -0.48; W -0.32 -0.95 -2.47; Ni 0.03 2.37 1.30; Ni -1.71 -1.30 1.75; Ni 0.59 -2.11 1.69; Ni -0.99 -2.59 -0.30; Ni -1.95 1.77 -1.03; Ni 0.28 2.81 -0.93; W -2.26 1.46 1.51; W 1.44 -2.77 -0.53; W 1.74 1.64 -2.47"}, "host_atoms_displaced_over_1_Å_at_the_start": {"Ni": 1}, "rise_in_the_cell's_pressure_on_insertion_GPa": 2.69, "estimated_change_at_a_relaxed_volume_eV": {"solution_energy": -0.11, "barrier": -0.08}, "at_the_top": {"neighbours": {"Ni": {"count": 7, "shortest_Å": 2.29, "mean_Å": 2.55}, "W": {"count": 6, "shortest_Å": 2.75, "mean_Å": 2.97}}, "charge_e": 0.53, "volume_Å³": 13.9, "moment_μB": 0.0, "atoms_near": "Ni 1.06 1.04 -1.75; Ni -0.51 -1.14 1.97; Ni -2.17 -1.27 -0.23; Ni 1.82 -1.51 0.98; Ni -1.03 2.29 -0.65; Ni 2.57 0.35 -0.18; W -0.97 1.38 2.17; W -1.53 0.28 -2.34; W -0.27 -2.81 -0.33; W 1.24 2.59 0.44; Ni 0.71 -1.16 -2.61; W 1.84 0.75 2.30; Ni -2.81 -0.27 1.85; W -3.34 0.89 -0.29; Ni 2.75 -1.80 -1.19"}, "moving_most_across_the_top": "W, 5.4 Å from the guest", "at_the_end": {"neighbours": {"Ni": {"count": 9, "shortest_Å": 2.42, "mean_Å": 2.56}, "W": {"count": 4, "shortest_Å": 2.74, "mean_Å": 2.98}}, "charge_e": 0.68, "volume_Å³": 13.7, "moment_μB": 0.0}, "jump_Å": 3.17, "neighbours_left_behind": 10, "other_atoms_that_moved_over_1_Å": ["W 2.8", "Ni 2.6", "W 2.4"], "band": [[0.0, 0.0], [0.2, 0.63], [0.4, 1.76], [0.8, 2.28], [1.3, 2.73], [1.6, 2.97], [1.7, 3.31], [1.7, 2.94], [1.9, 2.37], [2.8, 1.6], [3.2, 1.18]], "other_bands'_tops_eV": ["5.95 (unfinished)", "6.10 (unfinished)", "4.21 (unfinished)"], "moved_with_spin": false, "rise_in_the_cell's_pressure_from_start_to_top_GPa": 0.88}, "notes_on_the_results": {"doubts": ["The motion across the top is chiefly that of other atoms, so the barrier of the hopping atom's own step may differ."]}}, {"cell": 1, "took_the_site_of_a_host_atom": "Ni", "solution_energy_eV": {"r²SCAN": 2.63, "PBEsol": 2.6, "RPBE": 2.37}, "barrier_eV": {"r²SCAN": 1.44, "PBEsol": 1.5, "RPBE": 1.34}, "top_over_the_element_eV": {"r²SCAN": 4.06, "PBEsol": 4.1, "RPBE": 3.71}, "end_over_start_eV": {"r²SCAN": -1.53, "PBEsol": -1.58, "RPBE": -1.36}, "log10_of_the_hop's_rate_per_s": {"100 °C": {"r²SCAN": -6.5, "PBEsol": -7.4, "RPBE": -5.2, "spread": 2.2}, "400 °C": {"r²SCAN": 2.4, "PBEsol": 1.9, "RPBE": 3.1, "spread": 1.2}}, "in_r²SCAN": {"start's_distance_from_the_void_Å": 1.8, "at_the_start": {"neighbours": {"Ni": {"count": 4, "shortest_Å": 2.58, "mean_Å": 2.78}, "W": {"count": 8, "shortest_Å": 2.51, "mean_Å": 2.75}}, "charge_e": 0.13, "volume_Å³": 14.7, "moment_μB": 0.0, "atoms_near": "W -1.25 -0.80 -2.03; W -2.10 -0.66 1.31; Ni 2.50 0.27 0.56; W 0.60 0.67 2.47; Ni -2.35 1.28 -0.29; W 1.16 2.45 0.23; W 1.68 0.60 -2.08; Ni -0.85 -2.60 0.90; W -0.56 2.08 -2.00; W 2.28 -1.64 -0.87; W 1.33 -1.89 1.83; Ni 0.30 -2.81 -0.89"}, "host_atoms_displaced_over_1_Å_at_the_start": {"Ni": 2}, "rise_in_the_cell's_pressure_on_insertion_GPa": 4.22, "estimated_change_at_a_relaxed_volume_eV": {"solution_energy": -0.26, "barrier": -0.12}, "at_the_top": {"neighbours": {"Ni": {"count": 5, "shortest_Å": 2.56, "mean_Å": 2.84}, "W": {"count": 7, "shortest_Å": 2.51, "mean_Å": 2.81}}, "charge_e": 0.23, "volume_Å³": 14.9, "moment_μB": 0.0}, "moving_most_across_the_top": "Ni, 2.8 Å from the guest", "at_the_end": {"neighbours": {"Ni": {"count": 7, "shortest_Å": 2.54, "mean_Å": 2.73}, "W": {"count": 8, "shortest_Å": 2.53, "mean_Å": 2.87}}, "charge_e": 0.41, "volume_Å³": 13.7, "moment_μB": 0.0}, "jump_Å": 2.55, "neighbours_left_behind": 5, "other_atoms_that_moved_over_1_Å": ["Ni 2.8", "W 2.4", "Ni 1.5", "Ni 1.4"], "band": [[0.0, 0.0], [0.2, 0.34], [0.8, 0.92], [1.4, 1.53], [2.1, 0.38], [2.3, -0.67], [2.5, -1.47]], "other_bands'_tops_eV": ["1.53", "1.96 (unfinished)", "3.16 (unfinished)", "3.99 (unfinished)"], "moved_with_spin": false, "rise_in_the_cell's_pressure_from_start_to_top_GPa": 0.9}}, {"cell": 2, "took_the_site_of_a_host_atom": "Ni", "solution_energy_eV": {"r²SCAN": -0.48, "PBEsol": -0.57, "RPBE": -0.47}, "barrier_eV": {"r²SCAN": 3.58, "PBEsol": 3.7, "RPBE": 3.34}, "top_over_the_element_eV": {"r²SCAN": 3.1, "PBEsol": 3.13, "RPBE": 2.87}, "end_over_start_eV": {"r²SCAN": 3.23, "PBEsol": 3.39}, "log10_of_the_hop's_rate_per_s": {"100 °C": {"r²SCAN": -35.4, "PBEsol": -37.1, "RPBE": -32.3, "spread": 4.8}, "400 °C": {"r²SCAN": -13.6, "PBEsol": -14.6, "RPBE": -11.9, "spread": 2.7}}, "in_r²SCAN": {"start's_distance_from_the_void_Å": 1.3, "at_the_start": {"neighbours": {"Ni": {"count": 6, "shortest_Å": 2.45, "mean_Å": 2.68}, "W": {"count": 8, "shortest_Å": 2.6, "mean_Å": 2.87}}, "charge_e": 0.4, "volume_Å³": 14.0, "moment_μB": 0.0, "atoms_near": "Ni -1.77 0.11 1.70; W 2.35 -1.09 0.22; Ni -1.78 -1.91 -0.08; W 1.36 0.55 -2.17; W 0.44 1.52 2.10; Ni -2.54 0.30 -0.64; Ni -0.93 1.84 -1.70; Ni 0.41 -2.59 0.81; W -1.13 -0.57 -2.46; Ni 2.63 1.38 0.28; W 0.42 -2.51 -1.66; W -1.69 2.51 0.57; W 0.79 -1.10 2.81; W 0.94 2.99 -0.27"}, "host_atoms_displaced_over_1_Å_at_the_start": {"Ni": 1}, "rise_in_the_cell's_pressure_on_insertion_GPa": 2.64, "estimated_change_at_a_relaxed_volume_eV": {"solution_energy": -0.11, "barrier": -0.18}, "at_the_top": {"neighbours": {"Ni": {"count": 4, "shortest_Å": 2.42, "mean_Å": 2.67}, "W": {"count": 8, "shortest_Å": 2.46, "mean_Å": 2.82}}, "charge_e": 0.24, "volume_Å³": 14.4, "moment_μB": 0.0}, "moving_most_across_the_top": "W, 2.5 Å from the guest", "at_the_end": {"neighbours": {"Ni": {"count": 5, "shortest_Å": 2.4, "mean_Å": 2.58}, "W": {"count": 7, "shortest_Å": 2.5, "mean_Å": 2.82}}, "charge_e": 0.26, "volume_Å³": 13.7, "moment_μB": 0.0}, "jump_Å": 2.52, "neighbours_left_behind": 8, "other_atoms_that_moved_over_1_Å": ["W 2.1", "W 1.5", "Ni 1.5"], "band": [[0.0, 0.0], [0.0, 0.06], [0.1, 0.4], [0.3, 1.09], [0.7, 1.75], [1.3, 2.59], [1.6, 3.29], [1.9, 3.54], [2.1, 3.39], [2.3, 3.23], [2.5, 3.18]], "other_bands'_tops_eV": ["3.55", "3.85 (unfinished)", "4.63 (unfinished)", "4.89 (unfinished)", "5.55 (unfinished)"], "moved_with_spin": false, "rise_in_the_cell's_pressure_from_start_to_top_GPa": 1.73}}, {"cell": 2, "took_the_site_of_a_host_atom": "Ni", "solution_energy_eV": {"PBEsol": 0.78, "RPBE": 0.78}, "barrier_eV": {"PBEsol": 2.21, "RPBE": 2.06}, "top_over_the_element_eV": {"PBEsol": 2.99, "RPBE": 2.84}, "end_over_start_eV": {"PBEsol": -0.03, "RPBE": 0.02}, "log10_of_the_hop's_rate_per_s": {"100 °C": {"r²SCAN": -17.1, "PBEsol": -16.9, "RPBE": -14.9, "spread": 2.2}, "400 °C": {"r²SCAN": -3.5, "PBEsol": -3.4, "RPBE": -2.3, "spread": 1.2}}, "in_r²SCAN": {"start's_distance_from_the_void_Å": 2.0, "at_the_start": {"neighbours": {"Ni": {"count": 4, "shortest_Å": 2.52, "mean_Å": 2.7}, "W": {"count": 10, "shortest_Å": 2.52, "mean_Å": 2.96}}, "charge_e": 0.22, "volume_Å³": 14.6, "moment_μB": 0.0, "atoms_near": "W 0.45 -1.39 2.05; Ni 0.18 -2.48 -0.41; W -0.70 1.55 -1.90; Ni -1.55 2.03 0.57; W -2.17 -1.44 0.31; W 2.17 1.01 -1.15; Ni 0.83 2.57 0.27; Ni -1.21 -1.60 -2.15; W 0.24 1.47 2.57; W 2.70 -0.09 1.27; W 1.33 -1.27 -2.35; W -2.13 0.31 2.36; W -3.00 0.16 -1.93; W 2.36 -2.61 0.58"}, "host_atoms_displaced_over_1_Å_at_the_start": {"Ni": 2, "W": 1}, "rise_in_the_cell's_pressure_on_insertion_GPa": 3.26, "estimated_change_at_a_relaxed_volume_eV": {"solution_energy": -0.16, "barrier": -0.08}, "at_the_top": {"neighbours": {"Ni": {"count": 6, "shortest_Å": 2.46, "mean_Å": 2.72}, "W": {"count": 6, "shortest_Å": 2.56, "mean_Å": 2.74}}, "charge_e": 0.34, "volume_Å³": 14.5, "moment_μB": 0.0, "atoms_near": "Ni -0.75 0.64 2.26; Ni 1.37 0.79 -1.94; Ni -1.06 -2.15 -0.81; W -1.18 2.21 0.51; W 1.69 -1.65 -1.14; W 2.53 0.72 0.41; W -2.68 -0.17 -0.45; Ni 0.53 -2.54 0.91; W -1.03 -0.18 -2.68; Ni 1.03 2.11 1.85; W -1.84 -1.65 1.70; Ni 1.20 2.78 -0.57; Ni -0.40 2.51 -2.54"}, "moving_most_across_the_top": "the guest", "at_the_end": {"neighbours": {"Ni": {"count": 7, "shortest_Å": 2.52, "mean_Å": 2.75}, "W": {"count": 8, "shortest_Å": 2.55, "mean_Å": 2.97}}, "charge_e": 0.4, "volume_Å³": 14.5, "moment_μB": 0.0}, "jump_Å": 2.41, "neighbours_left_behind": 6, "other_atoms_that_moved_over_1_Å": ["Ni 2.5", "W 2.5"], "band": [[0.0, 0.0], [0.1, 0.17], [0.3, 0.61], [0.7, 1.29], [1.0, 1.87], [1.5, 2.14], [1.9, 1.86], [2.0, 1.21], [2.1, 0.72], [2.4, 0.18], [2.4, 0.02]], "other_bands'_tops_eV": ["2.23", "2.41 (unfinished)", "2.43 (unfinished)", "2.47 (unfinished)", "3.14 (unfinished)"], "moved_with_spin": false, "rise_in_the_cell's_pressure_from_start_to_top_GPa": 0.73}}, {"cell": 3, "took_the_site_of_a_host_atom": "Ni", "solution_energy_eV": {"r²SCAN": 1.68, "PBEsol": 1.64, "RPBE": 1.65}, "barrier_eV": {"r²SCAN": 1.18, "PBEsol": 1.17, "RPBE": 0.98}, "top_over_the_element_eV": {"r²SCAN": 2.86, "PBEsol": 2.81, "RPBE": 2.63}, "end_over_start_eV": {"r²SCAN": -0.25, "PBEsol": -0.22, "RPBE": -0.24}, "log10_of_the_hop's_rate_per_s": {"100 °C": {"r²SCAN": -3.1, "PBEsol": -2.9, "RPBE": -0.3, "spread": 2.8}, "400 °C": {"r²SCAN": 4.3, "PBEsol": 4.4, "RPBE": 5.8, "spread": 1.5}}, "host_settled_by_eV": {"r²SCAN": 0.02}, "in_r²SCAN": {"start's_distance_from_the_void_Å": 1.9, "at_the_start": {"neighbours": {"Ni": {"count": 6, "shortest_Å": 2.47, "mean_Å": 2.72}, "W": {"count": 7, "shortest_Å": 2.64, "mean_Å": 2.79}}, "charge_e": 0.34, "volume_Å³": 14.2, "moment_μB": 0.0}, "host_atoms_displaced_over_1_Å_at_the_start": {"Ni": 2}, "rise_in_the_cell's_pressure_on_insertion_GPa": 3.5, "estimated_change_at_a_relaxed_volume_eV": {"solution_energy": -0.2, "barrier": -0.05}, "at_the_top": {"neighbours": {"Ni": {"count": 7, "shortest_Å": 2.31, "mean_Å": 2.63}, "W": {"count": 5, "shortest_Å": 2.45, "mean_Å": 2.78}}, "charge_e": 0.31, "volume_Å³": 13.8, "moment_μB": 0.0, "atoms_near": "Ni -2.12 0.74 0.52; W 0.79 1.43 -1.82; Ni -0.05 2.42 0.44; W 0.99 -2.30 0.16; Ni 1.43 -0.44 2.07; Ni 2.58 0.15 -0.15; W -1.32 -1.03 2.08; Ni -1.74 -2.10 -0.17; Ni -0.27 1.13 2.54; W -0.99 -1.43 -2.33; Ni 1.38 -1.10 -2.35; Ni -1.42 0.85 -2.82; Ni -1.92 2.37 -1.27; W 2.09 2.01 1.69"}, "moving_most_across_the_top": "Ni, 2.3 Å from the guest", "at_the_end": {"neighbours": {"Ni": {"count": 7, "shortest_Å": 2.44, "mean_Å": 2.66}, "W": {"count": 5, "shortest_Å": 2.58, "mean_Å": 2.69}}, "charge_e": 0.37, "volume_Å³": 13.8, "moment_μB": 0.0}, "jump_Å": 3.71, "neighbours_left_behind": 11, "other_atoms_that_moved_over_1_Å": ["Ni 2.8", "Ni 2.1", "W 1.5"], "band": [[0.0, 0.0], [0.5, 0.51], [1.0, 0.78], [1.3, 0.86], [1.7, 0.96], [2.4, 1.06], [2.6, 1.14], [2.9, 0.89], [3.3, 0.76], [3.5, 0.45], [3.7, -0.18]], "other_bands'_tops_eV": ["1.39", "1.41", "1.60 (unfinished)", "2.14 (unfinished)", "2.75 (unfinished)"], "moved_with_spin": false, "rise_in_the_cell's_pressure_from_start_to_top_GPa": 0.43}}, {"cell": 3, "took_the_site_of_a_host_atom": "Ni", "solution_energy_eV": {"r²SCAN": 0.14, "PBEsol": 0.2, "RPBE": 0.25}, "barrier_eV": {"r²SCAN": 1.81, "PBEsol": 1.77, "RPBE": 1.48}, "top_over_the_element_eV": {"r²SCAN": 1.95, "PBEsol": 1.96, "RPBE": 1.73}, "end_over_start_eV": {"r²SCAN": 0.98, "PBEsol": 0.96, "RPBE": 0.71}, "log10_of_the_hop's_rate_per_s": {"100 °C": {"r²SCAN": -11.5, "PBEsol": -11.0, "RPBE": -7.1, "spread": 4.4}, "400 °C": {"r²SCAN": -0.4, "PBEsol": -0.1, "RPBE": 2.1, "spread": 2.5}}, "in_r²SCAN": {"start's_distance_from_the_void_Å": 1.5, "at_the_start": {"neighbours": {"Ni": {"count": 9, "shortest_Å": 2.48, "mean_Å": 2.7}, "W": {"count": 6, "shortest_Å": 2.72, "mean_Å": 2.9}}, "charge_e": 0.54, "volume_Å³": 14.0, "moment_μB": 0.0, "atoms_near": "Ni -1.78 1.58 -0.70; Ni 0.54 1.92 -1.68; Ni 0.08 -1.83 -1.87; Ni 0.11 0.55 2.57; Ni 2.18 0.46 1.47; Ni -1.11 0.09 -2.47; W 0.49 2.58 0.73; W -2.28 -1.44 -0.66; W 0.98 -1.70 2.05; Ni -0.01 -2.84 0.27; W 2.39 -1.44 -0.61; Ni 1.44 0.06 -2.50; Ni -1.87 1.41 1.68; W -1.87 -1.19 2.01; W 2.95 1.13 -0.74"}, "host_atoms_displaced_over_1_Å_at_the_start": {"Ni": 2}, "rise_in_the_cell's_pressure_on_insertion_GPa": 3.22, "estimated_change_at_a_relaxed_volume_eV": {"solution_energy": -0.15, "barrier": -0.07}, "at_the_top": {"neighbours": {"Ni": {"count": 7, "shortest_Å": 2.27, "mean_Å": 2.67}, "W": {"count": 5, "shortest_Å": 2.45, "mean_Å": 2.76}}, "charge_e": 0.28, "volume_Å³": 14.0, "moment_μB": 0.0, "atoms_near": "Ni 1.78 1.16 -0.80; W -1.07 -0.59 2.13; W -1.58 -1.31 -1.41; Ni -0.44 2.31 -0.93; W 1.96 -0.99 1.41; Ni -0.88 2.06 1.43; Ni 1.26 -1.16 -2.10; W -2.53 1.01 0.01; Ni 1.19 1.23 2.14; Ni 0.08 0.77 -2.74; Ni 1.23 -2.68 -0.12; W -1.13 -3.31 0.22; Ni 0.19 -2.75 2.26"}, "moving_most_across_the_top": "Ni, 4.1 Å from the guest", "at_the_end": {"neighbours": {"Ni": {"count": 8, "shortest_Å": 2.51, "mean_Å": 2.83}, "W": {"count": 7, "shortest_Å": 2.46, "mean_Å": 2.83}}, "charge_e": 0.39, "volume_Å³": 14.1, "moment_μB": 0.0}, "jump_Å": 2.61, "neighbours_left_behind": 7, "other_atoms_that_moved_over_1_Å": ["Ni 2.6", "W 2.2", "Ni 2.1", "Ni 1.7", "Ni 1.1", "W 1.0", "Ni 1.0"], "band": [[0.0, 0.0], [0.4, 0.43], [0.7, 0.95], [1.0, 1.59], [1.4, 1.96], [1.7, 1.81], [1.8, 1.8], [2.0, 1.67], [2.3, 1.59], [2.5, 1.38], [2.6, 1.1]], "other_bands'_tops_eV": ["3.31 (unfinished)", "4.12 (unfinished)", "4.33 (unfinished)"], "moved_with_spin": false, "rise_in_the_cell's_pressure_from_start_to_top_GPa": 0.68}}], "run_times": ["a search for paths on the learned potential PET-MAD-S 1.6 (101 atoms): 3,677 s on 16 vCPUs (AMD EPYC).", "r²SCAN relaxations and elastic bands in our DFT code, for a guest in a void, 12 runs (101 atoms): 32 to 110 s each on one H200.", "searches for saddles and their ends with a learned potential, and not DFT, 6 runs (101 atoms): 25 to 129 s each on one shared H100.", "searches for lower electronic states, and single points in r²SCAN, PBEsol and RPBE, in our DFT code, 9 runs (100 to 101 atoms): 42 to 141 s each on one H200.", "r²SCAN relaxation of an element's crystal in our DFT code (1 atoms): 9 s on 8 vCPUs (AMD EPYC).", "PBEsol relaxation of an element's crystal in our DFT code (1 atoms): 7 s on 8 vCPUs (AMD EPYC).", "RPBE relaxation of an element's crystal in our DFT code (1 atoms): 6 s on 8 vCPUs (AMD EPYC).", "searches for lower electronic states, and single points in r²SCAN, PBEsol and RPBE, in our DFT code (100 atoms): 49 s on one H100."]}